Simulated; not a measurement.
{"material": "amorphous Al₅₂Si₃₁B₁₇ oxide", "family": "silicate glasses and oxynitrides", "design": {"base": "Al", "second": "Si", "second_percent": 31, "third": "B", "third_percent": 17, "fourth": null, "fourth_percent": 0, "nitrogen": 0}, "nominal_atomic_percent": {"Al": 19.59, "B": 6.4, "O": 62.34, "Si": 11.68}, "method": "One cell of this glass, which learned potentials quenched from the melt and DFT then relaxed. One cell's values scatter about the glass's. Springs kept the hot anions from pairing. So fast a quench leaves more disorder than a real glass has, and the composition may really crystallise or unmix. VASP then calculated the cells in r²SCAN+rVV10 at one k-point, without spin. A cell counts as relaxed if no force is over 0.15 eV/Å. A learned potential proposes how the ions follow a strain or a field, and directions in which it slides are pinned. That can leave one cell's modulus a fifth too high. The moduli are Voigt's averages, an upper bound. Neighbours are counted within 1.32 times the cation's usual distance to its three nearest anions, and their means are over the cations. The mean bond length averages each kind of bond's median. The formation energy is from the elements' crystals and molecules, whose runs had their own cutoff and k-meshes, with no correction. The electrons' responses are plain r²SCAN's. The spectrum is of independent electrons on a finer mesh, with the empty bands raised by HSE06's shift. Tauc's line is fitted where α is 30,000 to 200,000 per cm, and no gap is given where it ends well below the cells' lowest transitions. The index is at 633 nm, from ε∞ in a finite field, with that spectrum's dispersion.", "check_against_measurements": {"summary": "Against measurements on dense films and bulk glasses of oxides and oxynitrides, this method's mean error, and its root-mean-square error in a change, were: density 1% low and 5% (45 cases); Young's modulus 18% low and 21% (29 cases); index 1% high and 3% (34 cases); dielectric constant κ 3% low and 37% (76 cases); Tauc gap 13% low and 23% (31 cases, and 1 with no value). Over amorphous materials of all sorts, they were 1% high and 2% for 50 bond lengths, and 1% high and 13% for 53 coordination numbers. No formation energy or thermal conductivity was compared.", "properties": {"density": {"bar": "met", "least_change_taken_as_resolved": "12%"}, "Young's modulus": {"bar": "missed, with an error in a change of 21% (23% among films), against a bar of 11% and 64% for predicting no change", "least_change_taken_as_resolved": "26%"}, "refractive index": {"bar": "missed, with an error in a change of 4.1% among films, against a bar of 3.5% and 19% for predicting no change", "least_change_taken_as_resolved": "7%"}, "dielectric constant κ": {"bar": "missed, with an error in a change of 37% (45% among films), against a bar of 15% and 90% for predicting no change", "least_change_taken_as_resolved": "45%"}, "Tauc gap": {"bar": "missed, with an error in a change of 23%, against a bar of 9% and 39% for predicting no change", "least_change_taken_as_resolved": "26%"}, "mean bond length": {"bar": "missed, with an error in a change of 2.7% among films, against a bar of 2% and 22% for predicting no change", "least_change_taken_as_resolved": "4%"}, "mean coordination number": {"bar": "missed, with an error in a change of 13% (15% among films), against a bar of 10% and 69% for predicting no change", "least_change_taken_as_resolved": "17%"}}}, "atoms_in_the_cell": {"Al": 19, "B": 7, "O": 61, "Si": 11}, "density_g_per_cm3": 2.657, "youngs_modulus_gpa": 106.588, "mean_coordination": 4.216, "mean_bond_length_angstrom": 1.706, "formation_energy_ev_per_atom": -2.978, "static_dielectric_constant": 5.597, "refractive_index": 1.576, "tauc_gap_ev": 6.566, "bulk_modulus_gpa": 64.172, "shear_modulus_gpa": 43.57, "electronic_dielectric_constant": 2.452, "hse06_gap_between_levels_at_gamma_ev": 5.823, "failures": [], "structure_from_the_learned_potential": {"cubic_cell_side_angstrom": 10.619, "positions_angstrom": {"Al": [[4.465, 2.334, 1.263], [2.151, 4.898, 4.815], [1.391, 10.351, 6.875], [6.826, 4.368, 1.532], [3.68, 10.349, 0.933], [6.568, 8.259, 8.796], [1.187, 10.397, 9.713], [7.256, 5.584, 9.403], [5.004, 4.049, 3.87], [6.623, 0.333, 7.878], [6.673, 10.475, 4.564], [5.029, 4.192, 9.649], [3.985, 3.922, 6.904], [0.168, 7.754, 7.92], [9.82, 8.878, 5.441], [4.611, 9.133, 6.453], [1.538, 2.705, 7.803], [9.811, 4.53, 7.815], [8.967, 8.12, 2.479]], "B": [[2.992, 4.677, 2.13], [1.738, 5.611, 7.728], [6.753, 2.921, 7.852], [5.923, 2.187, 5.67], [9.331, 0.496, 5.581], [9.374, 4.617, 0.185], [1.847, 7.802, 5.163]], "O": [[1.08, 3.519, 4.627], [1.711, 3.793, 9.209], [8.766, 9.16, 0.798], [5.164, 9.426, 4.682], [0.386, 5.917, 7.742], [7.319, 7.71, 2.859], [2.457, 6.586, 8.389], [0.856, 1.258, 3.215], [8.596, 5.037, 6.684], [5.71, 2.569, 4.418], [4.205, 2.899, 10.304], [1.096, 9.202, 8.34], [8.948, 4.923, 9.463], [4.013, 9.123, 2.138], [1.464, 10.406, 0.947], [5.14, 0.873, 8.544], [5.295, 0.621, 0.905], [8.46, 4.309, 1.107], [3.947, 4.435, 5.198], [6.203, 0.892, 5.956], [7.457, 7.274, 10.167], [4.493, 5.142, 8.195], [9.463, 6.896, 1.334], [3.2, 1.244, 1.921], [6.031, 5.145, 0.144], [9.918, 8.538, 3.787], [1.183, 2.426, 0.829], [7.548, 1.866, 7.938], [3.194, 10.49, 9.817], [1.017, 8.622, 5.962], [3.374, 2.391, 7.566], [6.62, 3.909, 8.788], [10.506, 3.043, 7.469], [1.55, 1.207, 5.805], [2.598, 4.744, 0.833], [4.936, 7.614, 9.194], [5.843, 3.121, 6.734], [2.487, 5.334, 3.131], [2.233, 4.603, 6.915], [0.06, 4.666, 0.424], [4.21, 7.45, 6.676], [7.954, 1.011, 0.575], [8.299, 10.207, 5.222], [9.659, 1.647, 4.975], [3.348, 10.242, 7.075], [1.644, 6.507, 5.258], [1.696, 0.981, 8.394], [7.092, 6.675, 5.229], [6.157, 9.281, 7.316], [9.225, 7.67, 6.629], [6.27, 2.681, 1.727], [2.794, 8.504, 4.439], [4.908, 7.078, 3.659], [6.377, 5.094, 3.168], [7.092, 6.689, 7.893], [7.529, 9.894, 9.213], [10.141, 10.401, 6.442], [9.883, 7.727, 9.383], [10.067, 0.198, 9.791], [4.09, 3.779, 2.374], [6.956, 0.333, 2.953]], "Si": [[0.671, 1.98, 4.696], [8.978, 7.656, 0.028], [4.066, 6.794, 8.13], [8.647, 10.452, 10.333], [1.419, 3.877, 0.135], [1.551, 1.186, 1.785], [6.705, 1.068, 1.576], [4.171, 8.531, 3.596], [8.019, 6.506, 6.547], [3.546, 0.769, 8.353], [6.479, 6.696, 3.726]]}}, "structure_relaxed_by_dft": {"cubic_cell_side_angstrom": 10.539, "positions_angstrom": {"Al": [[4.441, 2.364, 1.282], [2.075, 4.934, 4.834], [1.37, 10.242, 6.841], [6.863, 4.319, 1.494], [3.626, 10.325, 0.925], [6.552, 8.159, 8.7], [1.218, 10.375, 9.64], [7.22, 5.496, 9.28], [4.988, 4.09, 3.809], [6.6, 0.283, 7.739], [6.619, 10.306, 4.506], [5.002, 4.128, 9.572], [4.0, 3.908, 6.804], [0.805, 7.4, 8.453], [9.741, 8.799, 5.5], [4.54, 9.032, 6.367], [1.542, 2.549, 7.352], [9.677, 4.449, 7.716], [8.856, 8.195, 2.579]], "B": [[2.965, 4.758, 2.104], [1.701, 5.133, 8.013], [6.715, 2.849, 7.714], [5.826, 2.146, 5.542], [9.218, 0.513, 5.631], [9.342, 4.503, 0.131], [1.784, 7.8, 5.11]], "O": [[0.922, 3.616, 4.636], [1.81, 4.056, 9.006], [8.718, 9.083, 0.822], [5.114, 9.264, 4.605], [0.391, 5.732, 7.829], [7.227, 7.841, 3.104], [2.4, 6.458, 8.531], [0.788, 1.434, 3.128], [8.444, 4.895, 6.597], [5.628, 2.565, 4.298], [4.089, 2.897, 10.24], [1.243, 9.08, 8.36], [8.861, 4.792, 9.356], [3.955, 9.046, 2.047], [1.479, 10.422, 0.939], [5.161, 0.872, 8.472], [5.242, 0.637, 0.904], [8.492, 4.13, 1.084], [3.916, 4.473, 5.119], [6.041, 0.841, 5.835], [7.554, 7.188, 10.003], [4.443, 5.1, 8.146], [9.204, 6.804, 1.569], [3.188, 1.296, 1.976], [6.047, 5.088, 0.116], [9.873, 8.729, 3.788], [1.323, 2.516, 0.674], [7.537, 1.805, 7.735], [3.191, 10.477, 9.735], [1.033, 8.701, 5.859], [3.401, 2.364, 7.475], [6.554, 3.789, 8.701], [10.434, 2.975, 7.498], [1.481, 1.365, 5.799], [2.641, 4.919, 0.775], [4.914, 7.558, 9.186], [5.795, 3.093, 6.61], [2.358, 5.309, 3.109], [2.218, 4.484, 6.82], [0.11, 4.716, 0.336], [4.031, 7.396, 6.689], [7.891, 0.999, 0.519], [8.18, 10.159, 5.311], [9.517, 1.649, 4.954], [3.33, 10.196, 6.966], [1.524, 6.519, 5.25], [1.69, 0.98, 8.279], [6.716, 6.376, 5.236], [6.088, 9.156, 7.225], [8.893, 7.543, 6.347], [6.239, 2.67, 1.699], [2.755, 8.419, 4.344], [4.794, 6.954, 3.468], [6.386, 5.08, 3.056], [6.942, 6.55, 7.814], [7.507, 9.773, 9.097], [10.051, 10.371, 6.497], [10.179, 7.525, 9.697], [10.02, 0.176, 9.703], [4.061, 3.851, 2.323], [6.948, 0.303, 2.917]], "Si": [[0.552, 2.074, 4.633], [8.988, 7.531, 0.17], [4.002, 6.741, 8.15], [8.597, 10.344, 10.23], [1.512, 4.01, 0.062], [1.555, 1.305, 1.737], [6.667, 1.055, 1.552], [4.105, 8.432, 3.494], [7.823, 6.358, 6.425], [3.564, 0.786, 8.264], [6.368, 6.646, 3.692]]}}, "run_times": ["melt and quench on the learned potential PET-MAD-S 1.6 (with VASP's single points, to correct its pressure), 6 runs (98 to 101 atoms): 6,701 to 7,264 s each on 4 vCPUs (AMD EPYC).", "r²SCAN+rVV10 relaxation in VASP, 6 runs (98 to 101 atoms): 234 to 454 s each on 16 vCPUs (AMD EPYC, Intel Xeon).", "r²SCAN response to a field in VASP, 4 runs (98 to 101 atoms): 705 to 1,541 s each on 16 vCPUs (AMD EPYC).", "r²SCAN+rVV10 force constants in VASP, 4 runs (98 to 101 atoms): 393 to 1,102 s each on 16 vCPUs (AMD EPYC).", "r²SCAN+rVV10 elastic constants in VASP, 6 runs (98 to 101 atoms): 515 to 1,179 s each on 16 vCPUs (AMD EPYC, Intel Xeon).", "HSE06 levels in VASP, 4 runs (98 to 101 atoms): 88 to 120 s each on 16 vCPUs (AMD EPYC, Intel Xeon).", "r²SCAN optical spectrum in VASP, 4 runs (98 to 101 atoms): 367 to 495 s each on 16 vCPUs (AMD EPYC, Intel Xeon)."]}